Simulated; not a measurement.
{"formula": "BaAl2O4", "space_group": "P6_3", "property": "self-trapping of a carrier as a small polaron", "of": {"carrier": "electron"}, "method": {"name": "r²SCAN supercell at one k-point, searched from several distortions in PBEsol, with the carrier's self-interaction avoided by taking its energy from an orbital of the distorted, neutral cell and its forces from a run with a twentieth of it, and corrected for the cell's size", "program": "VASP 6.6.1, with our DFT code for the permittivities, and pydefect 0.10.1 for the correction", "known_error": "In 34 cases in oxides and halides, of which only three were free holes, it agreed with measurement on whether a carrier traps itself."}, "notes": ["A starting distortion around a single atom was calculated for Ba, and for no other element.", "Only a few of the crystal's bonds and sites were distorted, so a trap elsewhere isn't ruled out.", "The remaining notes are on the crystal's structure and ground state.", "The gap in r²SCAN is typically 20 to 30% too narrow, by our tests."], "structure": {"cell": {"a": 10.458, "c": 8.789}, "sites": [["Ba", "2a", 0, 0, 0], ["Ba", "6c", 0.0077, 0.5009, 0.0121], ["Al", "2b", "1/3", "2/3", 0.2018], ["Al", "2b", "1/3", "2/3", 0.8009], ["Al", "6c", 0.1539, 0.3281, 0.7048], ["Al", "6c", 0.1552, 0.3311, 0.3181], ["O", "2b", "1/3", "2/3", 1.0013], ["O", "6c", -0.0031, 0.8197, 0.7342], ["O", "6c", -0.0004, 0.3136, 0.8006], ["O", "6c", 0.1112, 0.3212, 0.5114], ["O", "6c", 0.1818, 0.6846, 0.7439], ["O", "6c", 0.1792, 0.5009, 0.2565]], "relaxed_in": "r²SCAN", "starting_structure": "a measured one from the Crystallography Open Database"}, "values": {"trapping_energy_eV": 0.0}, "ground_state": {"method": "r²SCAN", "program": "our DFT code", "energy_above_hull_meV_per_atom": 0, "magnetic_order": "none"}, "notes_on_the_results": {"notes": ["The supercell has 112 atoms, and its images lie 10.5 Å apart. In that cell, at one mean-value k-point, away from Γ, VASP relaxed two starting distortions with PBEsol, and then with r²SCAN the lowest that stayed localised. In r²SCAN, at that k-point, the undistorted cell's lowest empty orbital is 53% on O, 38% on Ba and 9% on Al, counting only what lies within spheres about the atoms, which would miss much of it if it is s-like.", "No self-trapped electron was found. Held on a row of Ba atoms, 5.03 to 5.43 Å apart, that runs right through the supercell and its images, it costs 0.05 eV more than a free electron at the conduction-band bottom, and is on the verge of spreading out. So the trapping energy is given as 0, though that cost is within this method's error. A large polaron, wider than the cell, isn't ruled out."]}, "run_times": {"this_property": ["Our DFT code, r²SCAN single point (56 atoms, 3×3×3 k-mesh): 14 s on 16 vCPUs (AMD EPYC).", "Our DFT code, r²SCAN DFPT Γ-point phonons, permittivity and Born charges with their ground state (56 atoms, 3×3×3 k-mesh, further k-points of its own for the field's response): 6.1 min on 16 vCPUs (AMD EPYC).", "pydefect, finite-size charge corrections, 4 runs: 3 to 12 s each on 4 vCPUs, summing to 28 s."]}}